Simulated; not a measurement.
{"formula": "TlAgReCl6", "space_group": "P-31c", "property": "relaxed structure and formation energy", "method": {"name": "r²SCAN+rVV10", "program": "our DFT code"}, "notes": ["A learned potential took the relaxation's first steps, and DFT finished it. No distortion of lower symmetry was looked for, except any that an order of spins or orbitals brings, so the crystal may be unstable against one.", "The values with spin–orbit coupling rest on a further run, with no atom moved and the spins started along c. All the others leave it out. In our tests on six compounds, our DFT code and VASP differed by 0.01 eV per atom on average in the coupling's effect on the formation energy.", "The hull is built from a list of measured and predicted phases of these elements, in the same method. Most of those were relaxed by a learned potential and then loosely by DFT, which in a few left the potential's cell as it was.", "In our tests the cohesive energies of 22 transition metals missed by 0.4 eV per atom on average, and a compound carries its elements' errors in proportion.", "Without spin–orbit coupling, which lowers free atoms of Tl, Pb, Bi and Po, the cohesive energy is too high.", "The formation energy is relative to hcp Tl, fcc Ag, hcp Re and Cl₂ molecules.", "Our list of phases has no other structure of this formula, so none was compared.", "Its gap is called direct or indirect in the zone of the magnetic cell, which is twice as large as the crystal's primitive cell and folds its bands.", "Without a U, the gap in r²SCAN+rVV10 of a compound with moments on an open d shell can be several times too narrow.", "With spin–orbit coupling a gap in r²SCAN+rVV10 is usually too narrow, so it needn't be nearer the real one than the gap without.", "The magnetic orders were compared without spin–orbit coupling, which is strong on Re, and can change which is lowest.", "r²SCAN+rVV10 can choose the wrong magnetic order, or give one to a crystal that really has none."], "caution": "Some of these results are doubtful; see the notes after them.", "structure": {"cell": {"a": 6.792, "c": 12.683}, "sites": [["Tl", "2b", 0, 0, 0], ["Ag", "2c", "1/3", "2/3", 0.25], ["Re", "2d", "2/3", "1/3", 0.25], ["Cl", "12i", 0.0414, 0.3932, 0.6418]], "relaxed_in": "r²SCAN+rVV10", "before_relaxation": {"source": "a calculated one from the Alexandria database", "space_group": "P-31c", "cell": {"a": 6.914, "c": 13.253}, "sites": [["Tl", "2b", 0, 0, 0], ["Ag", "2c", "1/3", "2/3", 0.25], ["Re", "2d", "2/3", "1/3", 0.25], ["Cl", "12i", 0.0445, 0.3948, 0.6463]]}}, "values": {"formation_energy_eV_per_atom": -0.928, "energy_above_hull_meV_per_atom": 65, "cohesive_energy_eV_per_atom": 3.3, "band_gap_eV": 1.61, "gap_is_direct": false, "least_direct_gap_eV": 1.68, "density_g_per_cm3": 4.66, "volume_Å3_per_atom": 28.15, "magnetic_order": "antiferromagnetic", "kind_of_order_is_decided_in_this_method": true, "net_moment_μB_per_formula_unit": 0.0, "formation_energy_with_spin_orbit_eV_per_atom": -0.899, "band_gap_with_spin_orbit_eV": 1.44, "dimensions_of_bonding": 3, "is_polar": false, "nearest_neighbours_Å": {"Re–Cl": 2.36, "Ag–Cl": 2.74, "Tl–Cl": 3.11}, "neighbours": {"Tl": "6 Cl at 3.11 Å [TlCl₆ octahedron]", "Ag": "6 Cl at 2.74 Å [AgCl₆ octahedron, angles 73 to 97°]", "Re": "6 Cl at 2.36 Å [ReCl₆ octahedron, angles 87 to 94°]", "Cl": "1 Re at 2.36 Å, 1 Ag at 2.74 Å (Re–Cl–Ag 100°) and 1 Tl at 3.11 Å"}, "shortest_distances_of_other_pairs_Å": {"Ag–Re": 3.92}, "lowest_mixture_of_other_formulas": [{"formula": "Ag2ReCl6", "space_group": "R-3", "share_of_atoms": 0.5, "formation_energy_eV_per_atom": -0.827, "structure_is_from": "the Materials Project"}, {"formula": "Tl2ReCl6", "space_group": "Fm-3m", "share_of_atoms": 0.5, "formation_energy_eV_per_atom": -1.159, "structure_is_from": "Alexandria"}], "energy_above_that_mixture_meV_per_atom": 65}, "notes_on_the_results": {"notes": ["Through its 6 Cl, Tl shares corners with 6 Ag and 6 Re. Through its 6 Cl, Ag shares edges with 3 Re, and corners with 6 Tl. Through its 6 Cl, Re shares edges with 3 Ag, and corners with 6 Tl.", "Its band edges weren't searched for again with spin–orbit coupling, so its gap with that may be too wide."], "on_the_method": {"known_error": "On compounds with a large volume per atom in our tests, it missed measured formation enthalpies by 0.06 eV per atom and volumes by 1.7% on average. Its competing phases and elements may have used any of our builds. Put on one zero, their energies agreed within 0.13 meV per atom in nine of ten, but about one magnetic run in fifty ended in another state."}}, "run_times": {"relaxation_and_ground_state": ["The learned potential PET-MAD, first guess at the structure, which DFT may not use (18 atoms): 11 s on 4 vCPUs (AMD EPYC).", "Our DFT code, r²SCAN+rVV10 single point, 5 runs (18 atoms): from 12 s (18 k-points, light settings) to 26 s (32 k-points, spin-polarised) on 4 vCPUs (Intel Xeon), summing to 97 s.", "Our DFT code, r²SCAN+rVV10 single point, 4 runs (36 atoms, spin-polarised, light settings): from 13 s (9 k-points) to 33 s (16 k-points) on 16 vCPUs (Intel Xeon), summing to 1.7 min.", "Our DFT code, r²SCAN+rVV10 relaxation, 4 runs (spin-polarised): from 13 s (18 atoms, 75 k-points, 2 steps) to 2.0 min (36 atoms, 54 k-points, 3 steps) on 16 vCPUs (Intel Xeon), summing to 2.8 min.", "Our DFT code, r²SCAN+rVV10 single point with band energies, 5 runs (36 atoms, spin-polarised): from 63 s (54 k-points, bands at 22 k-points) to 2.7 min (54 k-points, bands at 58 k-points) on 16 vCPUs (Intel Xeon), summing to 8.1 min.", "Our DFT code, r²SCAN+rVV10+SOC single point with band energies (36 atoms, 12 k-points, bands at 12 k-points): 1.9 min on 16 vCPUs (Intel Xeon).", "Together these used 4.0 vCPU-hours."]}}